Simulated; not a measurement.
{"formula": "SrV(PO4)2", "space_group": "C2/m", "property": "surface energy and band edges", "of": {"face": "(1 1 -1)", "termination": "O, with half a plane of Sr at 0.10 Å and PO at 1.39 Å beneath it as cut"}, "method": {"name": "r²SCAN+U (U = 1 eV on V) on a slab, with HSE06 for the band edges that are marked so", "program": "dft", "known_error": "Magnets with a gap are untested, and on ten faces of other crystals ionisation energies were on average 0.8 eV too low in r²SCAN and 0.4 eV off in HSE06, and up to 1.7 and 1.1 too low. No slab in those tests had a U."}, "notes": ["The slab was started in the crystal's magnetic order, and no other was tried at the face.", "The band edges are the crystal's own, and leave out the face's states in the gap.", "The moments are sizes, for each element's outermost atoms, however deep those lie. Each is within a sphere whose radius is about 0.4 of its atom's shortest bond, so a change in that bond at the face changes the value by that alone.", "The cut isn't flat, but goes round some atoms.", "The cut breaks 12.6 Sr–O (2.59 to 3.08 Å) and 5.0 V–O (1.97 Å) bonds per nm², for the two new faces together.", "In the slab's middle, the orbitals that have a U started from the crystal's own filling. Near its faces they went on from a thinner slab's, which had started from that too. The free atoms were slightly shaken. The outer ions' other fillings weren't searched, and one may lie lower.", "The slab is bare and stoichiometric. A learned potential (PET-OMat) chose its cut and starting positions, from which r²SCAN+U relaxed it, with its middle held. A reconstruction may have been missed.", "The remaining notes are on the crystal's structure and ground state.", "r²SCAN+U can choose the wrong magnetic order, or give one to a crystal that really has none.", "A U can give moments to a compound with one d electron that really has none, as it does the metal SrVO₃, and VO₂, whose ions really pair."], "caution": "Some of these results are doubtful; see the notes after them.", "values": {"surface_energy_J_per_m2": 0.9, "ionisation_energy_eV": 6.89, "electron_affinity_eV": 5.35, "ionisation_energy_hse06_eV": 8.1, "electron_affinity_hse06_eV": 4.96, "gap_at_face_eV": 1.11, "filled_surface_states_above_valence_top_eV": 0.43, "tensile_surface_stress_averaged_over_directions_N_per_m": -0.6, "outer_atoms_move_out_from_slab_middle_A": {"O": 0.04}, "moment_within_spheres_of_topmost_atoms_μB": {"V": 0.78}, "their_moment_within_spheres_in_the_crystal_μB": {"V": 0.8}}, "structure": {"cell": {"a": 7.96, "b": 5.2, "c": 7.368, "beta": 94.61}, "sites": [["Sr", "2a", 0, 0, 0], ["V", "2c", 0, 0, 0.5], ["P", "4i", 0.3688, 0, 0.7158], ["O", "4i", 0.2277, 0, 0.5579], ["O", "4i", 0.3055, 0, 0.903], ["O", "8j", 0.0242, 0.2558, 0.3071]], "relaxed_in": "r²SCAN+U (U = 1 eV on V)", "starting_structure": "a calculated one from the Open Quantum Materials Database", "slab": {"atoms": 144, "thickness_A": 22.9, "surface_cell": {"a": 8.5, "b": 9.51, "gamma": 99.6}}}, "ground_state": {"method": "r²SCAN+U", "program": "dft", "energy_above_hull_meV_per_atom": 0, "magnetic_order": "antiferromagnetic"}, "notes_on_the_results": {"notes": ["In HSE06 the crystal and the slab may have their open shells in different states, so its band edges are less sure.", "The surface stress isn't converged with thickness: a thinner slab gives -0.4 N/m.", "Another cut of this face, which the learned potential puts about as low or lower, wasn't calculated to the end or failed a check."]}, "run_times": {"this_property": ["The learned potential PET-OMat, first guess at the structure, which DFT may not use (24 atoms): 10 s on 4 vCPUs (Intel Xeon).", "The learned potential PET-OMat, screening and relaxations of candidate slabs, 5 runs: from 4.6 min (at most 96 atoms, 1 face) to 15 min (at most 96 atoms, 11 faces) on 16 vCPUs (AMD EPYC), summing to 42 min.", "r²SCAN+U relaxation in a fixed cell, 11 runs (spin-polarised): from 35 s (24 atoms, 40 k-points, 7 steps) to 5.0 min (144 atoms, 4 k-points, cell with vacuum, 8 steps) on 16 vCPUs (AMD EPYC), summing to 35 min.", "r²SCAN+U single point, 15 runs (spin-polarised): from 12 s (24 atoms, 40 k-points) to 4.2 min (144 atoms, 9 k-points, cell with vacuum) on 16 vCPUs (AMD EPYC), summing to 24 min.", "r²SCAN+U single point with band energies, 4 runs (spin-polarised): from 12 s (24 atoms, 32 k-points, bands at 1 k-point) to 7.8 min (144 atoms, 9 k-points, bands at 17 k-points, cell with vacuum) on 16 vCPUs (AMD EPYC), summing to 20 min.", "HSE06 single point (24 atoms, 32 k-points, spin-polarised): 45 s on 16 vCPUs (AMD EPYC).", "HSE06 single point, unfinished (96 atoms, 4 k-points, spin-polarised, cell with vacuum): 5.0 h on 32 vCPUs (AMD EPYC).", "HSE06 single point, 2 runs (96 atoms, 4 k-points, spin-polarised, cell with vacuum): 1.9 to 2.7 h each on 32 vCPUs (AMD EPYC).", "Together these used 342 vCPU-hours.", "These runs were for 4 cuts of its faces together."]}}